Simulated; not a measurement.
{"series": "TiCl* → Ti* + Cl*, on the clean faces of conductors", "what_changes": "the face", "about": "These values are gathered from the members' own records, and the series may have further members that aren't given here. A pair of members is compared in the methods that have both. The methods disagree on it if two put it in opposite orders, each by more than any stated margin, and it's otherwise too close to tell if one is within that margin. Signs are counted likewise. A percentage is null where the mean size is within the margin. Agreement between methods doesn't show that they're right.", "quantities": [{"quantity": "the reaction's energy, in eV", "methods_and_checks": ["Plane-wave PAW DFT. rev-vdW-DF2 made the structures and vibrations, from starts that learned potentials proposed, and r²SCAN+rVV10, optB88-vdW and RPBE are single points on those structures. optB88-vdW is close kin to rev-vdW-DF2, so their agreement shows little, and RPBE has no dispersion, so it binds large fragments too weakly. A star marks what is adsorbed. Each fragment is alone in its cell on a clean face, where a film that grows is crowded and rough. Energies are electronic, with no zero-point energy unless they say so. Against 9 binding energies of H, O and small molecules on Ru, Rh and Ir, derived from measurements, the mean absolute error was 0.33 eV (29% of the mean size) in rev-vdW-DF2, 0.49 (43%) in r²SCAN+rVV10, 0.33 (29%) in optB88-vdW and 0.29 (25%) in RPBE. In rev-vdW-DF2, all of them were too strong. RPBE's error is mostly that of NH₃ and two alkanes, which it binds too weakly or not at all. In rev-vdW-DF2, 7 differences between them of over 0.2 eV (0.61 on average) were 25% off, and 100% had the right sign. So rev-vdW-DF2 missed our pass mark (0.2 eV and 25%, with differences under 50% off and 85% right in sign). Trends between faces are barely tested. No measured case had a halogen, a precursor or a large ligand, or was on Mo or a compound. In all 26 whole reactions that were checked against tabulated enthalpies (of metal halides, carbonyls and RuO₄), all four methods put the way from the gaseous precursor to the film too far uphill, by a mean 1.6 to 1.9 eV a molecule (47% to 57% of the mean size). Their spread doesn't show this error, and how it's shared among the steps is unknown."], "members": [{"member": "Al₃Ti(110)", "rev-vdW-DF2": 0.92, "r²SCAN+rVV10": 1.03, "optB88-vdW": 0.92, "RPBE": 1.07}, {"member": "C49-TiSi₂(021)", "rev-vdW-DF2": 0.67, "r²SCAN+rVV10": 0.66, "optB88-vdW": 0.74, "RPBE": 0.89}, {"member": "C54-TiSi₂(111)", "rev-vdW-DF2": 1.13, "r²SCAN+rVV10": 1.09, "optB88-vdW": 1.18, "RPBE": 1.23}, {"member": "C54-TiSi₂(131)", "rev-vdW-DF2": 0.63, "r²SCAN+rVV10": 0.68, "optB88-vdW": 0.6, "RPBE": 0.62}, {"member": "TiN(100)", "rev-vdW-DF2": 1.01, "r²SCAN+rVV10": 1.28, "optB88-vdW": 1.01, "RPBE": 1.09}, {"member": "TiSi(210)", "rev-vdW-DF2": 1.06, "r²SCAN+rVV10": 1.16, "optB88-vdW": 1.04, "RPBE": 1.05}, {"member": "Ti₅Si₃(0001)", "note": "TiCl* has no spin in r²SCAN+rVV10, which would make the slab a stronger magnet. Its energy includes rev-vdW-DF2's change with spin less the clean slab's, of -0.07 eV. Ti* has no spin in r²SCAN+rVV10, which would make the slab a stronger magnet. Its energy includes rev-vdW-DF2's change with spin less the clean slab's, of -0.09 eV. Cl* has no spin in r²SCAN+rVV10, which would make the slab a stronger magnet. Its energy includes rev-vdW-DF2's change with spin less the clean slab's, of -0.03 eV. Cl* had the program's warning on its electronic state: unconfirmed state.", "rev-vdW-DF2": -0.4, "r²SCAN+rVV10": -0.39, "optB88-vdW": -0.36, "RPBE": -0.2}, {"member": "γ-TiAl(110)", "note": "TiCl* has a moment, but r²SCAN+rVV10 would make the whole slab a magnet. So that method ran without spin, and its energy includes rev-vdW-DF2's change with spin, of -0.03 eV. Ti* has a moment, but r²SCAN+rVV10 would make the whole slab a magnet. So that method ran without spin, and its energy includes rev-vdW-DF2's change with spin, of -0.03 eV.", "rev-vdW-DF2": 0.88, "r²SCAN+rVV10": 1.01, "optB88-vdW": 0.9, "RPBE": 1.01}], "agreement": {"margin": 0.05, "all methods but RPBE": {"on_each_member's_sign": {"agree": 8, "disagree": 0}, "on_each_pair's_order": {"agree": 23, "disagree": 2, "too_close_to_tell": 3}}, "all methods": {"on_each_member's_sign": {"agree": 8, "disagree": 0}, "on_each_pair's_order": {"agree": 20, "disagree": 2, "too_close_to_tell": 6}}, "r²SCAN+rVV10 against rev-vdW-DF2": {"on_each_member's_sign": {"agree": 8, "disagree": 0}, "on_each_pair's_order": {"agree": 23, "disagree": 2, "too_close_to_tell": 3}, "mean_difference": 0.0775, "mean_absolute_difference_as_percent_of_the_mean_size": 10.7, "mean_absolute_difference_in_changes_between_members_as_percent_of_their_mean_size": 23.1}, "optB88-vdW against rev-vdW-DF2": {"on_each_member's_sign": {"agree": 8, "disagree": 0}, "on_each_pair's_order": {"agree": 25, "disagree": 0, "too_close_to_tell": 3}, "mean_difference": 0.0163, "mean_absolute_difference_as_percent_of_the_mean_size": 3.4, "mean_absolute_difference_in_changes_between_members_as_percent_of_their_mean_size": 8.5}, "RPBE against rev-vdW-DF2": {"on_each_member's_sign": {"agree": 8, "disagree": 0}, "on_each_pair's_order": {"agree": 22, "disagree": 0, "too_close_to_tell": 6}, "mean_difference": 0.108, "mean_absolute_difference_as_percent_of_the_mean_size": 13.4, "mean_absolute_difference_in_changes_between_members_as_percent_of_their_mean_size": 20.8}}}, {"quantity": "the barrier, as the rise from the reactants to the highest of them, the top and the products, in eV", "methods_and_checks": ["Plane-wave PAW DFT. rev-vdW-DF2 made the structures and vibrations, from starts that learned potentials proposed, and r²SCAN+rVV10, optB88-vdW and RPBE are single points on those structures. optB88-vdW is close kin to rev-vdW-DF2, so their agreement shows little, and RPBE has no dispersion, so it binds large fragments too weakly. A star marks what is adsorbed. Each fragment is alone in its cell on a clean face, where a film that grows is crowded and rough. Energies are electronic, with no zero-point energy unless they say so. Against 15 barriers of small molecules on Ru, Rh, Ir and NiAl, derived from measurements (three are those of functionals that match molecular beams, one of them RPBE), the mean absolute error was 0.41 eV (46% of the mean size) in rev-vdW-DF2, 0.50 (55%) in r²SCAN+rVV10, 0.35 (39%) in optB88-vdW and 0.16 (18%) in RPBE. On average rev-vdW-DF2 put the 7 from the gas 0.56 eV (77%) too low, the 5 splittings on the surface 0.29 eV (31%) too low and the 3 recombinations 0.28 eV (22%) too high. In rev-vdW-DF2, 29 differences between them of over 0.2 eV (0.87 on average) were 58% off, and 86% had the right sign. So rev-vdW-DF2 missed our pass mark (0.2 eV and 25%, with differences under 50% off and 85% right in sign). RPBE met it. Trends between faces are barely tested. No measured case had a halogen, a precursor or a large ligand, or was on Mo or a silicide. In all 26 whole reactions that were checked against tabulated enthalpies (of metal halides, carbonyls and RuO₄), all four methods put the way from the gaseous precursor to the film too far uphill, by a mean 1.6 to 1.9 eV a molecule (47% to 57% of the mean size). Their spread doesn't show this error, and how it's shared among the steps is unknown."], "members": [{"member": "Al₃Ti(110)", "rev-vdW-DF2": 0.99, "r²SCAN+rVV10": 1.12, "optB88-vdW": 0.97, "RPBE": 1.11}, {"member": "C49-TiSi₂(021)", "note": "The top moves an atom of the slab by 1.08 Å, so it doesn't simply lie on the face as that was cut.", "rev-vdW-DF2": 1.21, "r²SCAN+rVV10": 1.35, "optB88-vdW": 1.2, "RPBE": 1.53}, {"member": "C54-TiSi₂(111)", "r²SCAN+rVV10": 1.26, "optB88-vdW": 1.29, "RPBE": 1.39}, {"member": "C54-TiSi₂(131)", "rev-vdW-DF2": 0.82, "r²SCAN+rVV10": 0.88, "optB88-vdW": 0.81, "RPBE": 0.87}, {"member": "TiN(100)", "rev-vdW-DF2": 1.15, "r²SCAN+rVV10": 1.28, "optB88-vdW": 1.12, "RPBE": 1.15}, {"member": "TiSi(210)", "note": "On a rigid slab the saddle has no imaginary mode, so its lowest one is left out of the rates.", "rev-vdW-DF2": 1.06, "r²SCAN+rVV10": 1.16, "optB88-vdW": 1.04, "RPBE": 1.05}, {"member": "Ti₅Si₃(0001)", "note": "TiCl* has no spin in r²SCAN+rVV10, which would make the slab a stronger magnet. Its energy includes rev-vdW-DF2's change with spin less the clean slab's, of -0.07 eV. Ti* has no spin in r²SCAN+rVV10, which would make the slab a stronger magnet. Its energy includes rev-vdW-DF2's change with spin less the clean slab's, of -0.09 eV. Cl* has no spin in r²SCAN+rVV10, which would make the slab a stronger magnet. Its energy includes rev-vdW-DF2's change with spin less the clean slab's, of -0.03 eV. Cl* had the program's warning on its electronic state: unconfirmed state. The top has no spin in r²SCAN+rVV10, which would make the slab a stronger magnet. Its energy includes rev-vdW-DF2's change with spin less the clean slab's, of -0.08 eV.", "rev-vdW-DF2": 0.46, "r²SCAN+rVV10": 0.51, "optB88-vdW": 0.46, "RPBE": 0.54}, {"member": "γ-TiAl(110)", "note": "TiCl* has a moment, but r²SCAN+rVV10 would make the whole slab a magnet. So that method ran without spin, and its energy includes rev-vdW-DF2's change with spin, of -0.03 eV. Ti* has a moment, but r²SCAN+rVV10 would make the whole slab a magnet. So that method ran without spin, and its energy includes rev-vdW-DF2's change with spin, of -0.03 eV. The top has a moment, but r²SCAN+rVV10 would make the whole slab a magnet. So that method ran without spin, and its energy includes rev-vdW-DF2's change with spin, of -0.05 eV. The top has a moment in RPBE that differs from rev-vdW-DF2's by over 2 μB, so that energy may include the slab's own magnetism.", "rev-vdW-DF2": 0.96, "r²SCAN+rVV10": 1.1, "optB88-vdW": 0.96, "RPBE": 1.03}]}]}